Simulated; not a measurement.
{"formula": "SrCaAs2", "space_group": "P-62m", "property": "Bader charges", "method": {"name": "r²SCAN+rVV10, with Bader's analysis of the density", "program": "our DFT code", "known_error": "In our tests on over 100 crystals, our DFT code's and VASP's mean charges of an element differed by 0.01 e in the median, and by about 0.3 e at most, in perchlorates, where our DFT code's match a calculation with all the electrons."}, "notes": ["A Bader charge is not an oxidation state: in a salt it's usually smaller, and in an alloy it also counts how the atoms share the space.", "Our own script averages the atoms' charges, and gives any maximum of the density on a bond between two like atoms of a non-metal or metalloid to those atoms."], "caution": "The crystal's structure or ground state is in some doubt; see the notes after the results.", "structure": {"cell": {"a": 8.027, "c": 6.083}, "sites": [["Sr", "3f", 0.3544, 0, 0], ["Ca", "3g", 0.6856, 0, 0.5], ["As", "2e", 0, 0, 0.2118], ["As", "4h", "1/3", "2/3", 0.2946]], "relaxed_in": "r²SCAN+rVV10", "starting_structure": "a calculated one, made by putting other elements into a structure from the Materials Project or the Crystallography Open Database and relaxing it with the learned potential PET-OMat"}, "values": {"mean_charges_e": {"Sr": 1.41, "Ca": 1.42, "As": -1.41}, "mean_basin_volumes_Å3": {"Sr": 20.4, "Ca": 15.2, "As": 38.8}}, "ground_state": {"method": "r²SCAN+rVV10", "program": "our DFT code", "energy_above_hull_meV_per_atom": 9, "magnetic_order": "none"}, "notes_on_the_results": {"notes": ["The remaining notes are on the crystal's structure and ground state.", "The crystal lies 9 meV per atom above another structure of this formula, one from our own calculations in space group P6_3/mmc.", "In r²SCAN+rVV10, a gap as narrow as this crystal's is often half the real one, or less."]}, "run_times": {"this_property": ["Our DFT code, r²SCAN+rVV10 single point with Bader charges (12 atoms, 150 k-points): 35 s on 4 vCPUs (AMD EPYC)."]}}